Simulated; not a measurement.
{"material": "amorphous La₂Si₂O₇", "defect": "H in place of O", "method": "These results are calculated by density functional theory, in the hybrid HSE06 unless a key names another functional. The film is modelled by 6 periodic cells, with no surface, which were chosen from 8 for a low energy, a wide gap and few dangling bonds. First the learned potential PET-MAD-S 1.6 quenched them from the melt at about 70 K/ps, with springs to keep hot anions from pairing. r²SCAN then aged each by keeping whichever of over 100 local disturbances lowered it, and r²SCAN+rVV10 relaxed it to zero stress. Plain r²SCAN then relaxed its atoms once more. Each site is a random O atom of a cell. The film only relaxes about the defect, and isn't melted or annealed with it, so an impurity that was there during growth may be bonded otherwise. Our plane-wave PAW DFT code relaxed each charge at fixed volume and spin, first in r²SCAN (500 eV) from distorted starts and from the neighbouring charges' structures, and then in HSE06 (450 eV) from the best of those, at Γ. Spin–orbit coupling and zero-point motion are left out. Charged cells have Kumagai and Oba's correction, and vertical levels that of Gake et al., both in our own code, with the film's dielectric constants from perturbation theory in r²SCAN, at Γ in one to three of its cells.", "known_error": "In our tests, mostly on vacancies, H and main-group guests in oxides and nitrides, a site's thermodynamic level in HSE06 moved by 0.05 eV in VASP at the same structures (root mean square), by 0.2 in a cell four times as large, and by 0.2 with 60% more starts, which moved a mean of six sites by 0.1. Most hardly moved, and a few by 1 eV or more. Those starts moved HSE06's vertical levels by 0.4 eV, and formation energies in both HSE06 and r²SCAN by 0.2, apart from two sites in Si₃N₄. Where we compared them, HSE06's gaps of such cells lay from about 1.5 eV under measured ones (SiO₂ and AlN) to about 1 over (Nb₂O₅), so whether a level near an edge is in a real film's gap isn't settled.", "check_against_measurements": "In HSE06, eleven vertical levels in amorphous oxides were 0.9 eV from measured absorption, photoemission and detrapping energies (root mean square), which misses our bar of 0.6, though an absorption also has the attraction that these leave out. The error in a change was 1.2 eV, against 2.1 for predicting none. HSE06's thermodynamic levels in two silicate glasses failed against redox potentials in melts: under 80% of pairs were in order, and changes were worse than predicting none. A melt compensates each charge and these cells don't, and the errors follow the defect's charge, by about 1 eV for each unit.", "definitions": "A level is the Fermi level at which two relaxed charges are equal in energy, whatever barrier lies between them. A vertical level keeps the atoms of its first charge, and has no attraction between electron and hole. Each method's edges are its own highest filled and lowest empty levels of the same cell with nothing added. They can be tail states, and they and the film's own traps can lie on the miscoordinated atoms that a fast quench leaves. U is the level at which a charge gains an electron less that at which it loses one. It is given only at sites where every carrier is on or beside the defect, so its mean needn't be the difference of the mean levels. A carrier counts as spread if under about half of it lies in a sphere of 15 atoms' volume. So small a cell can't hold a shallow, hydrogen-like state. A state with no unpaired electron is spin-restricted. Each method has its own state of each charge, which is the lowest that it found, except that one with a spread carrier has to be 0.7 eV lower to count, and one with a carrier trapped elsewhere 0.5 eV. Charges that weren't tried can be lower, as the film itself can trap further carriers. A bond is any contact within 0.45 Å of the covalent radii's sum that no third atom bridges at over 80°. Formation energies have the Fermi level at the method's own valence edge, and exchange atoms with H₂ molecules and O₂ molecules. They leave out what the glass itself gained, where undoing the defect shows a gain. An atom's spin or share is that in its Voronoi cell.", "charges_tried": ["+1", "0", "−1"], "site": "6 of 6", "place_angstrom": [1.06, 5.03, 7.97], "bonds_of_the_O_that_was_there_in_r2scan": "Si at 1.61, La at 2.45, La at 2.68 Å", "the_host_cells_atoms_by_number_of_bonds_in_r2scan": {"La": {"6": 3, "7": 9, "8": 8}, "O": {"2": 5, "3": 45, "4": 20}, "Si": {"4": 20}}, "structure_before_relaxing_made_from_the_r2scan_host": {"lattice_angstrom": [[11.977, -0.311, 0.285], [-0.309, 11.547, -0.32], [0.277, -0.315, 11.584]], "positions_angstrom": {"La1": [6.48, 7.74, 9.42], "La2": [6.66, 2.02, 5.07], "La3": [6.73, 9.96, 1.28], "La4": [5.47, 8.17, 4.59], "La5": [9.79, 0.38, -0.18], "La6": [0.75, 9.2, 0.28], "La7": [9.28, 1.43, 8.03], "La8": [9.36, 7.27, 3.29], "La9": [0.95, -0.21, 9.03], "La10": [10.35, 4.17, 1.32], "La11": [0.18, 10.12, 3.99], "La12": [3.38, 5.8, 7.99], "La13": [4.55, 1.27, 8.06], "La14": [1.19, 6.81, 2.99], "La15": [9.71, 8.81, 7.21], "La16": [10.14, 1.26, 3.69], "La17": [2.3, 3.26, 2.92], "La18": [10.43, 4.46, 5.61], "La19": [10.85, 5.68, 9.47], "La20": [4.13, 1.22, 0.53], "O21": [10.9, 0.72, 9.35], "O22": [4.3, 6.11, 5.93], "O23": [7.11, 6.42, 4.7], "O24": [6.88, 0.84, 7.22], "O25": [5.88, 3.31, 6.88], "O26": [1.76, 9.28, 9.64], "O27": [8.2, 0.31, 10.0], "O28": [4.76, 9.42, 2.6], "O29": [12.27, -0.19, 2.82], "O30": [6.24, 9.87, 10.7], "O31": [9.47, 3.77, 10.65], "O32": [1.03, 2.46, 6.84], "O33": [11.06, 7.54, 11.03], "O34": [10.6, 5.21, 3.43], "O35": [10.61, 9.65, 9.42], "O36": [6.36, 10.16, 8.28], "O37": [7.37, 7.7, 7.06], "O38": [9.0, 10.79, 2.36], "O39": [4.6, 4.47, 3.8], "O40": [3.07, 10.6, 7.9], "O41": [2.05, 1.42, 4.75], "O42": [12.03, 2.73, 4.66], "O43": [4.12, 8.09, 8.87], "O44": [1.0, 4.77, 1.53], "O45": [1.9, 1.77, 1.2], "O46": [6.54, 0.85, 1.4], "O47": [1.96, 8.95, 2.43], "O48": [4.11, 1.54, 3.18], "O49": [8.48, 10.72, 6.93], "O50": [2.17, 5.01, 4.57], "O51": [11.52, 7.1, 7.72], "O52": [6.55, 3.22, 2.64], "O53": [7.26, 5.24, 10.86], "O54": [7.47, 9.0, 3.43], "O55": [11.27, 1.8, 1.48], "O56": [9.02, 2.71, 5.3], "O57": [3.42, 3.42, 8.47], "O58": [4.2, 3.59, 1.38], "O59": [4.5, 0.99, 5.71], "O60": [8.79, 9.69, -0.13], "O61": [8.8, 2.25, 1.72], "O62": [9.44, 6.7, 5.76], "O63": [9.03, 7.57, 9.39], "O64": [5.59, 0.6, 10.04], "O65": [7.43, 3.43, 8.99], "O66": [1.95, 6.67, 11.94], "O67": [12.51, -0.58, 11.76], "O68": [2.17, 8.09, 7.31], "O69": [0.2, 9.83, 6.65], "O70": [2.98, 1.52, 10.12], "O71": [0.68, 7.87, 5.06], "O72": [5.75, 5.52, 8.5], "O73": [10.85, 3.44, 7.93], "O74": [9.69, 9.52, 4.64], "O75": [3.6, 6.93, 3.56], "O76": [2.86, 10.77, 3.8], "O77": [0.92, 2.81, 9.33], "O78": [5.92, 5.64, 1.75], "O79": [5.99, 10.03, 5.71], "O80": [2.6, 4.29, 10.76], "O81": [3.07, 10.71, 0.98], "O82": [12.04, 4.78, 11.23], "O83": [7.89, 5.05, 6.98], "O84": [8.52, 6.01, 1.39], "O85": [11.41, 8.09, 2.69], "O86": [8.15, 0.09, 4.7], "O87": [11.52, 0.4, 5.7], "O88": [6.63, 7.78, 0.38], "O89": [7.19, 2.75, 11.6], "Si90": [0.62, 1.9, 5.38], "Si91": [2.9, 9.1, 8.48], "Si92": [7.22, 2.29, 1.43], "Si93": [6.64, 4.35, 7.83], "Si94": [7.87, 3.77, 10.53], "Si95": [0.68, 8.25, 6.63], "Si96": [6.78, -0.47, 9.98], "Si97": [7.84, 6.48, 6.12], "Si98": [3.25, 9.93, 2.38], "Si99": [8.46, 10.24, 3.81], "Si100": [5.3, 4.27, 2.32], "Si101": [7.05, 6.28, 0.76], "Si102": [0.5, 1.01, 1.19], "Si103": [1.53, 5.15, 11.66], "Si104": [9.93, 8.52, 10.4], "Si105": [0.46, 3.54, 7.94], "Si106": [3.66, 5.65, 4.53], "Si107": [6.85, 10.77, 6.81], "Si108": [3.55, 0.76, 4.46], "Si109": [2.51, 3.01, 9.75], "H110": [1.06, 5.03, 7.97]}}, "gap_in_hse06_ev": 5.77, "gap_in_r2scan_ev": 4.46, "levels": [{"charges": "+1/0", "above_valence_edge_in_hse06_ev": 5.19, "below_conduction_edge_in_hse06_ev": 0.58, "above_valence_edge_in_r2scan_ev": 4.28, "notes_on_hse06": ["Here the spin changes on the atoms beside the H, and hardly on the H itself."]}, {"charges": "0/−1", "above_valence_edge_in_hse06_ev": 4.62, "below_conduction_edge_in_hse06_ev": 1.15, "above_valence_edge_in_r2scan_ev": 3.83, "notes_on_hse06": ["Here a carrier lies mainly on the film's atoms beyond the defect's first neighbours at charge −1, in a trap that the film has anyway or that the defect made."]}, {"charges": "+1/−1", "above_valence_edge_in_hse06_ev": 4.9, "below_conduction_edge_in_hse06_ev": 0.86, "above_valence_edge_in_r2scan_ev": 4.05, "notes_on_hse06": ["Here a carrier lies mainly on the film's atoms beyond the defect's first neighbours at charge −1, in a trap that the film has anyway or that the defect made."]}], "vertical_levels": [{"from_charge": "0", "to_charge": "+1", "above_valence_edge_in_hse06_ev": 3.91, "below_conduction_edge_in_hse06_ev": 1.85}], "gained_by_the_glass_itself_in_r2scan_ev": 0.05, "states_in_hse06": [{"charge": "+1", "unpaired_electrons": 0, "lowest_of_the_charges_tried_at_fermi_levels": "below 4.90 eV", "formation_energy_in_hse06_ev": 0.0, "formation_energy_in_r2scan_ev": 1.06, "correction_included_in_hse06_ev": 0.04, "bonds_of_the_added_H": "La at 2.33, La at 2.34 Å", "unpaired_electrons_tried_in_either_method": [0], "starts": {"HSE06": 1, "r²SCAN": 9}, "largest_force_ev_per_angstrom": 0.045, "relaxed_positions_of_atoms_that_moved_over_0.15_angstrom": {"La2": [6.45, 1.82, 4.97], "La4": [5.62, 8.0, 4.44], "La5": [9.81, 0.69, -0.33], "La7": [8.83, 1.65, 7.73], "La8": [9.43, 7.02, 3.48], "La9": [0.98, -0.36, 8.88], "La10": [10.51, 4.14, 1.42], "La11": [-0.06, 10.11, 3.75], "La14": [1.26, 6.86, 2.82], "La16": [9.98, 1.34, 3.87], "La18": [11.58, 4.94, 5.9], "La19": [10.59, 5.82, 9.67], "O21": [10.91, 1.15, 9.02], "O23": [7.31, 6.37, 4.79], "O24": [6.69, 0.65, 7.13], "O25": [5.85, 3.16, 6.96], "O29": [12.64, -0.58, 2.36], "O31": [9.48, 3.63, 10.68], "O32": [0.81, 2.01, 7.05], "O33": [11.02, 7.79, 11.05], "O34": [10.92, 5.16, 3.45], "O35": [10.51, 9.89, 9.39], "O36": [6.48, 10.03, 8.27], "O37": [7.59, 7.48, 7.23], "O38": [9.8, 10.67, 2.93], "O42": [11.95, 2.74, 4.92], "O44": [1.11, 4.79, 1.37], "O51": [11.53, 7.01, 7.87], "O53": [7.42, 5.25, 10.87], "O54": [7.7, 8.87, 3.13], "O55": [11.33, 1.73, 1.68], "O56": [8.64, 2.23, 5.54], "O57": [3.25, 3.5, 8.24], "O59": [4.37, 0.86, 5.76], "O60": [8.89, 10.08, -0.01], "O62": [9.62, 6.39, 5.93], "O63": [8.96, 7.81, 9.57], "O64": [5.56, 0.47, 9.98], "O67": [12.48, -0.29, 11.48], "O70": [3.06, 1.75, 10.08], "O71": [0.58, 7.55, 5.17], "O74": [9.5, 9.17, 4.89], "O77": [0.85, 2.99, 9.44], "O79": [6.17, 9.72, 5.7], "O80": [2.58, 4.55, 10.5], "O81": [3.32, 10.77, 0.97], "O82": [11.99, 4.94, 11.23], "O83": [7.84, 4.86, 7.06], "O86": [7.97, -0.15, 4.28], "O87": [11.51, 0.28, 5.49], "Si97": [8.02, 6.26, 6.24], "Si99": [8.6, 10.06, 3.83], "Si103": [1.54, 5.28, 11.54], "Si104": [9.89, 8.81, 10.49], "Si105": [-0.15, 2.7, 8.22], "Si109": [2.47, 3.16, 9.61], "H110": [1.24, 5.3, 7.29]}}, {"charge": "0", "unpaired_electrons": 1, "carriers": "on or beside the defect", "formation_energy_in_hse06_ev": 5.19, "formation_energy_in_r2scan_ev": 5.34, "bonds_of_the_added_H": "La at 2.44, La at 2.44, La at 2.56 Å", "atoms_with_most_spin": [{"atom": "La19", "spin": 0.39, "from_the_added_atom_angstrom": 2.6, "bonds": "O at 2.29, O at 2.31, O at 2.50, H at 2.56, O at 2.94, O at 3.12 Å"}, {"atom": "La12", "spin": 0.12, "from_the_added_atom_angstrom": 2.4, "bonds": "O at 2.30, O at 2.40, H at 2.44, O at 2.45, O at 2.50, O at 2.67, O at 3.11 Å"}, {"atom": "H110", "spin": 0.11}], "unpaired_electrons_tried_in_either_method": [1], "starts": {"HSE06": 1, "r²SCAN": 17}, "largest_force_ev_per_angstrom": 0.015, "relaxed_positions_of_atoms_that_moved_over_0.15_angstrom": {"La2": [6.4, 1.91, 4.98], "La4": [5.63, 8.02, 4.43], "La5": [9.81, 0.81, -0.4], "La7": [8.83, 1.68, 7.71], "La8": [9.44, 7.06, 3.49], "La9": [1.05, -0.28, 8.88], "La10": [10.46, 4.13, 1.48], "La11": [-0.06, 10.15, 3.72], "La12": [3.34, 5.93, 8.06], "La14": [1.3, 6.9, 2.83], "La16": [9.92, 1.36, 3.85], "La18": [11.57, 4.97, 5.83], "La19": [11.21, 5.86, 9.49], "O21": [10.95, 1.13, 8.93], "O23": [7.32, 6.38, 4.77], "O24": [6.66, 0.69, 7.11], "O25": [5.81, 3.21, 6.99], "O29": [12.65, -0.58, 2.32], "O31": [9.46, 3.19, 10.76], "O32": [0.87, 2.04, 6.99], "O33": [11.06, 7.86, 10.97], "O34": [10.92, 5.19, 3.51], "O35": [10.58, 9.97, 9.35], "O37": [7.58, 7.53, 7.17], "O38": [9.79, 10.69, 2.91], "O41": [1.92, 1.34, 4.69], "O42": [12.01, 2.76, 4.87], "O44": [1.15, 4.8, 1.5], "O47": [2.06, 8.99, 2.25], "O49": [8.44, 10.85, 6.82], "O51": [11.56, 7.28, 7.73], "O53": [7.55, 5.13, 10.92], "O54": [7.71, 8.88, 3.14], "O55": [11.31, 1.75, 1.7], "O56": [8.6, 2.29, 5.51], "O57": [3.24, 3.55, 8.3], "O59": [4.31, 0.95, 5.77], "O60": [8.93, 10.16, -0.05], "O62": [9.62, 6.39, 5.92], "O63": [8.94, 7.99, 9.49], "O65": [7.34, 3.34, 9.08], "O67": [12.46, -0.21, 11.45], "O69": [0.24, 9.89, 6.48], "O70": [2.87, 1.66, 9.97], "O71": [0.64, 7.68, 5.07], "O73": [10.86, 3.51, 7.76], "O74": [9.52, 9.19, 4.88], "O77": [0.77, 3.15, 9.34], "O79": [6.11, 9.78, 5.67], "O80": [2.58, 4.4, 10.66], "O81": [3.34, 10.8, 0.95], "O82": [11.97, 4.83, 11.41], "O83": [7.78, 4.9, 7.06], "O84": [8.62, 5.89, 1.53], "O86": [7.98, -0.13, 4.3], "O87": [11.4, 0.34, 5.5], "O88": [6.83, 7.72, 0.38], "O89": [7.05, 2.69, 11.68], "Si90": [0.53, 1.78, 5.41], "Si94": [7.92, 3.58, 10.61], "Si97": [8.01, 6.29, 6.23], "Si99": [8.6, 10.08, 3.84], "Si101": [7.21, 6.22, 0.8], "Si104": [9.93, 8.89, 10.43], "Si105": [-0.16, 2.71, 8.12], "Si109": [2.39, 3.16, 9.6], "H110": [1.02, 5.44, 7.52]}}, {"charge": "−1", "unpaired_electrons": 0, "carriers": "some trapped elsewhere in the film", "lowest_of_the_charges_tried_at_fermi_levels": "above 4.90 eV", "formation_energy_in_hse06_ev": 9.81, "formation_energy_in_r2scan_ev": 9.17, "correction_included_in_hse06_ev": 0.19, "bonds_of_the_added_H": "La at 2.29, La at 2.36 Å", "trapped_pairs": [{"what": "a pair of electrons", "mainly_on": [{"atom": "Si105", "share": 0.49, "from_the_added_atom_angstrom": 3.2, "bonds": "O at 1.67, O at 1.70, O at 1.72 Å"}, {"atom": "O73", "share": 0.1, "from_the_added_atom_angstrom": 3.9, "bonds": "Si at 1.70, La at 2.47, La at 2.51, La at 2.75 Å"}]}], "other_minima": [{"uncorrected_energy_over_this_in_hse06_ev": 0.97, "unpaired_electrons": 0}], "unpaired_electrons_tried_in_either_method": [0, 2], "starts": {"HSE06": 3, "r²SCAN": 30}, "largest_force_ev_per_angstrom": 0.021, "relaxed_positions_of_atoms_that_moved_over_0.15_angstrom": {"La5": [9.78, 0.29, -0.04], "La7": [9.34, 1.49, 8.28], "La19": [11.08, 5.63, 9.52], "O21": [10.92, 0.75, 9.59], "O32": [0.79, 2.03, 7.0], "O49": [8.61, 10.8, 7.02], "O70": [2.74, 1.52, 9.95], "O77": [0.86, 3.25, 9.19], "O79": [6.19, 10.01, 5.75], "O80": [2.58, 4.17, 10.88], "O82": [12.0, 4.76, 11.44], "O87": [11.54, 0.24, 5.52], "Si90": [0.61, 1.74, 5.42], "Si105": [0.55, 3.63, 7.59], "H110": [1.38, 6.2, 9.23]}}]}